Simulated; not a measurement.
{"formula": "Cd3AsIBr2", "space_group": "Pm", "property": "band gap", "method": {"name": "HSE06, without phonons or spin–orbit coupling, but for the values that name the coupling", "program": "dft", "known_error": "In our tests on 150 semiconductors to which it gave 1 to 4 eV, HSE06 missed the measured gap by 0.3 eV on average, and was up to about 1 eV too narrow in ionic ones."}, "notes": ["The change that spin–orbit coupling makes to the gap is from HSE06 made self-consistent with it."], "caution": "The crystal's structure or ground state is in some doubt; see the notes after the results.", "structure": {"cell": {"a": 7.165, "b": 4.534, "c": 7.121, "beta": 101}, "sites": [["Cd", "1a", 0, 0, 0], ["Cd", "1a", 0.5337, 0, 0.2027], ["Cd", "1b", 0.1478, 0.5, 0.4541], ["As", "1a", 0.2218, 0, 0.3243], ["I", "1a", 0.6185, 0, 0.8304], ["Br", "1b", 0.1384, 0.5, 0.8329], ["Br", "1b", 0.7367, 0.5, 0.3505]], "relaxed_in": "r²SCAN+rVV10", "starting_structure": "a calculated one, made by putting other elements into a structure from the Materials Project or the Crystallography Open Database and relaxing it with the learned potential PET-OMat"}, "values": {"band_gap_eV": 1.7, "gap_type": "direct", "valence_top_at": "Γ", "conduction_bottom_at": "Γ", "least_direct_gap_eV": 1.7, "band_gap_with_spin_orbit_eV": 1.69, "least_direct_gap_with_spin_orbit_eV": 1.69}, "ground_state": {"method": "r²SCAN+rVV10", "program": "dft", "energy_above_hull_meV_per_atom": 34, "band_gap_eV": 1.24, "band_gap_with_spin_orbit_eV": 1.24, "magnetic_order": "none"}, "notes_on_the_results": {"notes": ["The remaining notes are on the crystal's structure and ground state.", "The crystal's relaxation moved far from the starting structure."]}, "run_times": {"this_property": ["HSE06 single point with band energies (7 atoms, 72 k-points, bands at 3 k-points): 20 s on 16 vCPUs (AMD EPYC).", "HSE06 single point (7 atoms, 18 k-points): 5 s on 16 vCPUs (AMD EPYC).", "HSE06+SOC single point (7 atoms, 18 k-points): 65 s on 16 vCPUs (Intel Xeon).", "Together these used 24 vCPU-minutes."]}}